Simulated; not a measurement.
{"formula": "K2SnS6O21", "space_group": "P-3", "property": "electric field gradients and quadrupole couplings", "method": {"name": "r²SCAN", "program": "dft", "known_error": "In our tests on 74 crystals, 83 quadrupole couplings of various elements lay typically 10% from the measured ones, and within 25% four times in five, though small ones can be far off."}, "notes": ["The gradients are for atoms at rest. Vzz is the tensor's principal value of largest size. A coupling is the size of eQVzz/h, for the isotope's tabulated quadrupole moment Q (Stone, IAEA, INDC(NDS)-0833, 2021). A site's number counts its element's sites in the structure's order.", "Spin–orbit coupling is left out, which can move the gradients at and beside Sn. In our tests it moved some heavy elements' by next to nothing, and Bi's in Bi₂Se₃ by over half.", "The remaining notes are on the crystal's structure and ground state.", "The gap in r²SCAN is typically 20 to 30% too narrow, by our tests."], "caution": "Some of these results are doubtful; see the notes after them.", "values": {"sites": {"K1": {"Vzz_1e21_V_per_m2": 0.31, "asymmetry": 0.0, "Vzz_axis": "along c", "isotope": "39K", "quadrupole_coupling_size_MHz": 0.458, "highest_NQR_line_MHz": 0.229}, "K2": {"Vzz_1e21_V_per_m2": -2.24, "asymmetry": 0.0, "Vzz_axis": "along c", "isotope": "39K", "quadrupole_coupling_size_MHz": 3.26, "highest_NQR_line_MHz": 1.63}, "Sn": {"Vzz_1e21_V_per_m2": 5.29, "asymmetry": 0.0}, "S1": {"Vzz_1e21_V_per_m2": 7.89, "asymmetry": 0.98, "isotope": "33S", "quadrupole_coupling_size_MHz": 13.2, "highest_NQR_line_MHz": 7.61}, "S2": {"Vzz_1e21_V_per_m2": -7.68, "asymmetry": 0.96, "isotope": "33S", "quadrupole_coupling_size_MHz": 12.9, "highest_NQR_line_MHz": 7.37}, "O1": {"Vzz_1e21_V_per_m2": 16.7, "asymmetry": 0.81, "isotope": "17O", "quadrupole_coupling_size_MHz": 10.3, "highest_NQR_line_MHz": 2.82}, "O2": {"Vzz_1e21_V_per_m2": 12.2, "asymmetry": 0.28, "isotope": "17O", "quadrupole_coupling_size_MHz": 7.52, "highest_NQR_line_MHz": 2.22}, "O3": {"Vzz_1e21_V_per_m2": 15.5, "asymmetry": 0.46, "isotope": "17O", "quadrupole_coupling_size_MHz": 9.58, "highest_NQR_line_MHz": 2.77}, "O4": {"Vzz_1e21_V_per_m2": 15.2, "asymmetry": 0.49, "isotope": "17O", "quadrupole_coupling_size_MHz": 9.41, "highest_NQR_line_MHz": 2.71}, "O5": {"Vzz_1e21_V_per_m2": 12.0, "asymmetry": 0.18, "isotope": "17O", "quadrupole_coupling_size_MHz": 7.45, "highest_NQR_line_MHz": 2.22}, "O6": {"Vzz_1e21_V_per_m2": 12.3, "asymmetry": 0.26, "isotope": "17O", "quadrupole_coupling_size_MHz": 7.63, "highest_NQR_line_MHz": 2.26}, "O7": {"Vzz_1e21_V_per_m2": 12.3, "asymmetry": 0.27, "isotope": "17O", "quadrupole_coupling_size_MHz": 7.63, "highest_NQR_line_MHz": 2.26}}}, "structure": {"cell": {"a": 9.907, "c": 10.766}, "sites": [["K", "2d", "1/3", "2/3", 0.0591], ["K", "2d", "1/3", "2/3", 0.636], ["Sn", "2c", 0, 0, 0.2595], ["S", "6g", 0.0574, 0.3372, 0.8437], ["S", "6g", 0.1669, 0.8096, 0.3528], ["O", "6g", 0.0024, 0.6658, 0.2995], ["O", "6g", 0.0495, 0.6553, 0.0724], ["O", "6g", 0.053, 0.1836, 0.8557], ["O", "6g", 0.063, 0.1894, 0.3712], ["O", "6g", 0.1505, 0.4342, 0.2602], ["O", "6g", 0.1818, 0.7529, 0.4704], ["O", "6g", 0.2133, 0.4648, 0.8381]], "relaxed_in": "r²SCAN", "starting_structure": "a calculated one from the Materials Project"}, "ground_state": {"method": "r²SCAN", "program": "dft", "energy_above_hull_meV_per_atom": 0, "magnetic_order": "none"}, "notes_on_the_results": {"notes": ["Where the asymmetry is near 1, Vzz's sign and axis say little."]}, "run_times": {"this_property": ["r²SCAN single point with electric field gradients (60 atoms, 4×4×4 k-mesh): 22 s on 16 vCPUs (AMD EPYC)."]}}